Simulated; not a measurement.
{"formula": "YMgSn2", "space_group": "P4/mmm", "property": "Mössbauer parameters", "of": {"nucleus": "119Sn"}, "method": {"name": "r²SCAN", "program": "dft", "known_error": "In our tests its isomer shifts missed 27 measured ones by 0.12 mm/s on average, and its splittings were typically a quarter off, and too large for tin(II)."}, "notes": ["The parameters are for atoms at rest. Velocities are for the γ ray of 23.87 keV. The splitting has the sign of eQVzz, for the excited level's tabulated quadrupole moment Q of −132 mb (Stone, IAEA, INDC(NDS)-0833, 2021).", "The isomer shift is against CaSnO₃ or SnO₂, from the density at the nucleus by a straight line that is fitted to the measured shifts of 27 sites. How well it ranks similar crystals hasn't been tested.", "Spin–orbit coupling is left out, which can move the gradients at and beside Sn. In our tests it moved some heavy elements' by next to nothing, and Bi's in Bi₂Se₃ by over half.", "Where the asymmetry is near 1, the signs and Vzz's axis say little."], "structure": {"cell": {"a": 4.76, "c": 4.348}, "sites": [["Y", "1a", 0, 0, 0], ["Mg", "1c", 0.5, 0.5, 0], ["Sn", "2e", 0, 0.5, 0.5]], "relaxed_in": "r²SCAN", "starting_structure": "a calculated one from the Alexandria database"}, "values": {"sites": {"Sn": {"isomer_shift_mm_per_s": 2.22, "quadrupole_splitting_mm_per_s": 1.61, "Vzz_1e21_V_per_m2": -17.0, "asymmetry": 0.95, "Vzz_axis": "along c"}}}, "ground_state": {"method": "r²SCAN", "program": "dft", "energy_above_hull_meV_per_atom": 53, "magnetic_order": "none"}, "notes_on_the_results": {"notes": ["By Löwdin's projections, Sn's valence shell holds 1.53 s and 3.07 p electrons, of which the p orbital along the axis of Vzz holds 1.22 electrons, and the two across it 0.93 each on average. These counts move charge from anions to cations, so they compare only between sites with like neighbours, and to about 0.03 electron. In our tests such counts followed large changes of a gradient, but not always those of about 10%. In a few test crystals an s electron was worth about +3.6 mm/s of shift, and a p electron −0.4.", "The remaining notes are on the crystal's structure and ground state.", "The crystal lies 53 meV per atom above another structure of this formula, one from OQMD in space group I-42m."]}, "run_times": {"this_property": ["r²SCAN single point with electric field gradients (4 atoms, 10,400 k-points): 12 s on 16 vCPUs (AMD EPYC).", "r²SCAN single point with electric field gradients (4 atoms, 3,744 k-points): 19 s on 4 vCPUs (AMD EPYC).", "r²SCAN single point (4 atoms, 2,178 k-points): 19 s on 4 vCPUs (AMD EPYC).", "Together these used 5.7 vCPU-minutes."]}}